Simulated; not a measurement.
{"formula": "TiPd6Cu", "space_group": "P4/mmm", "property": "relaxed structure and formation energy", "method": {"name": "r²SCAN", "program": "dft", "known_error": "On alloys and other crystals with few anions or none in our tests, it missed measured formation enthalpies by 0.05 eV per atom and volumes by 1.5% on average. Its competing phases and elements may have used any of our builds. Put on one zero, their energies agreed within 0.13 meV per atom in nine of ten, but about one magnetic run in fifty ended in another state."}, "notes": ["A learned potential took the relaxation's first steps, and DFT finished it. No distortion of lower symmetry was looked for, except any that an order of spins or orbitals brings, so the crystal may be unstable against one.", "The hull is built from a list of measured and predicted phases of these elements, in the same method. Most of those were relaxed by a learned potential and then loosely by DFT, which in a few left the potential's cell as it was.", "In our tests the cohesive energies of 22 transition metals missed by 0.4 eV per atom on average, and a compound carries its elements' errors in proportion.", "The states at the Fermi level are averaged over about 0.1 eV.", "A label such as Pd1 counts that element's sites, in the structure's order.", "The formation energy is relative to ω-Ti (lower in r²SCAN than its usual form), fcc Pd (ferromagnetic in r²SCAN, unlike the real metal; the moments lower that metal by about 10 meV per Pd atom) and fcc Cu.", "Our list of phases has no other structure of this formula, so none was compared."], "structure": {"cell": {"a": 5.495, "c": 3.837}, "sites": [["Ti", "1a", 0, 0, 0], ["Pd", "2f", 0, 0.5, 0], ["Pd", "4k", 0.2495, 0.2495, 0.5], ["Cu", "1c", 0.5, 0.5, 0]], "relaxed_in": "r²SCAN", "before_relaxation": {"source": "a calculated one from the Alexandria database", "space_group": "P4/mmm", "cell": {"a": 5.545, "c": 3.89}, "sites": [["Ti", "1a", 0, 0, 0], ["Pd", "2f", 0, 0.5, 0], ["Pd", "4k", 0.2491, 0.2491, 0.5], ["Cu", "1c", 0.5, 0.5, 0]]}}, "values": {"formation_energy_eV_per_atom": -0.381, "energy_above_hull_meV_per_atom": 19, "cohesive_energy_eV_per_atom": 4.53, "band_gap_eV": 0.0, "states_at_fermi_level_per_eV_per_atom": 0.77, "unenhanced_sommerfeld_coefficient_mJ_per_K2_per_mol_of_atoms": 1.81, "density_g_per_cm3": 10.75, "volume_Å3_per_atom": 14.48, "magnetic_order": "none", "dimensions_of_bonding": 3, "is_polar": false, "nearest_neighbours_Å": {"Pd–Cu": 2.73, "Pd–Pd": 2.73, "Ti–Pd": 2.73}, "neighbours": {"Ti": "12 Pd (8 at 2.73 and 4 at 2.75 Å) [cuboctahedron]", "Pd1": "8 Pd at 2.73 Å, 2 Ti at 2.75 Å and 2 Cu at 2.75 Å [cuboctahedron]", "Pd2": "2 Ti at 2.73 Å, 8 Pd (4 at 2.73, 2 at 2.74 and 2 at 2.75 Å) and 2 Cu at 2.73 Å [cuboctahedron]", "Cu": "12 Pd (8 at 2.73 and 4 at 2.75 Å) [cuboctahedron]"}, "shortest_distances_of_other_pairs_Å": {"Ti–Ti": 3.84, "Cu–Cu": 3.84, "Ti–Cu": 3.89}, "lowest_mixture_of_other_formulas": [{"formula": "TiPd5", "space_group": "Cmmm", "share_of_atoms": 0.75, "formation_energy_eV_per_atom": -0.491, "structure_is_by_analogy": true}, {"formula": "PdCu", "space_group": "Pm-3m", "share_of_atoms": 0.25, "formation_energy_eV_per_atom": -0.124, "structure_is_from": "the Materials Project"}], "energy_above_that_mixture_meV_per_atom": 19}, "notes_on_the_results": {"notes": ["The relaxed crystal is itself among the listed phases, one from Alexandria.", "No lower state came from starting with parallel or opposed spins."]}, "run_times": {"relaxation_and_ground_state": ["The learned potential PET-MAD, first guess at the structure, which DFT may not use (8 atoms): 17 s on 4 vCPUs (AMD EPYC).", "r²SCAN single point, 17 runs: from 8 s (8 atoms, 72 k-points, spin-polarised) to 44 s (16 atoms, 150 k-points, spin-polarised, light settings) on 4 vCPUs (AMD EPYC), summing to 6.0 min.", "r²SCAN relaxation (8 atoms, 320 k-points, 5 steps): 17 s on 4 vCPUs (AMD EPYC).", "r²SCAN single point with band energies (8 atoms, 350 k-points, bands at 194 k-points): 19 s on 4 vCPUs (AMD EPYC).", "Together these used 28 vCPU-minutes."]}}